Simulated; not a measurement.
{"property": "core-level binding energies and their shifts (XPS)", "surface": "hydroxylated monoclinic ZrO₂(001), with 7.5 bridging OH per nm²", "species": "What this step leaves on the surface.", "step": "First ligand exchange, on hydroxylated monoclinic ZrO₂(001), with 7.5 bridging OH per nm²: MoO₂Cl₂ binds at O–H and loses Cl as HCl", "equation": "O–H* + MoO₂Cl₂ → O–MoO₂Cl* + HCl", "notation": "A star marks what is bound to the surface.", "molecules": ["MoO₂Cl₂, dichlorodioxomolybdenum", "HCl, hydrogen chloride"], "structure_from": "r²SCAN+rVV10 in our DFT code relaxed it, after a search with a learned potential. In that functional the step's energy is -1.38 eV, where a negative one is downhill. That doesn't show that the step occurs, and the product may have lower forms.", "series": ["Core levels after a step on several surfaces: MoO₂Cl₂ binds at X–H and loses Cl as HCl, changing the surface"], "slab": "The slab was cut from the bulk crystal, with 4 trilayers, of which the lowest is held. Water was split on it, at places that were sought with the learned potential PET-MAD and ranked in r²SCAN+rVV10. Its back has the same ending, which is held too. Here its cell has 74 O, 32 Zr, 15 H, Mo and Cl in all, on 1.07 nm², which makes 0.93 of the added species per nm².", "definition": "A binding energy is the energy that takes one electron out of that atom's core shell, with the other electrons relaxed and the nuclei held, as in the main line of an X-ray photoelectron spectrum (XPS). It counts from the clean face's vacuum level, with the substrate's own lines held where they are on the clean face, as spectra are aligned in practice. A measured spectrum counts from the sample's Fermi level, and so lies several eV lower, so it's the distances between the lines here, the substrate's included, that compare with one. A shift is this line less the other, so that a positive one is a higher binding energy. Its initial-state part is the change in the depth of the shell's Kohn–Sham level without a hole, and its final-state part is the rest, which is negative where the hole is better screened. Satellites, multiplets and vibrations are left out.", "method": "Plane-wave PAW DFT in VASP 6.6.1, in r²SCAN, HSE06 and PBEsol, all on that one structure, with a cutoff of 450 eV, real-space projectors, Gaussian smearing of 0.05 eV, the Γ point, and the Coulomb kernel cut off across the vacuum. The PAW files are O, Zr_sv, H, Mo_sv and Cl_GW. Each energy is the difference of two self-consistent total energies, with and without the hole (ΔSCF). The hole is spherical and has no spin, and the rest of the core is frozen. The runs have no spin. The electron leaves the slab. Our own classical correction turns the thin slab, with a hole in every cell, into a thick solid with one hole. It treats the hole as a charge in a layered dielectric (after Komsa and Pasquarello, Phys. Rev. Lett. 110, 095505, 2013), whose permittivity is the slab's own answer to a field in r²SCAN. With a hole the bands' fillings are held, with few or no empty bands, so VASP's warnings of too few bands and of their order are expected. The energy is minimised until a step gains under 3 meV, or for at most 16 steps (twice, if those still gain over 30), in PBEsol from the ground state's orbitals, and then in each other functional from the last one's. That aims at the state which grows out of the ground state, though where the hole pulls an empty level down, electrons can drift into it. Charges are Bader's, from critic2, and count the hole's own. They're only a rough guide to a shift, since a hole makes its atom's basin swell, and the border between two atoms of one element moves easily. So a species' gain of Bader electrons overstates what the hole draws from the slab, most of all where its atom is bonded to the surface. A bond here is a distance within about 0.4 Å of the sum of two covalent radii.", "scale": "", "known_errors": "Our lab check was on OH, water and small molecules on oxides, half of them on TiO₂. r²SCAN missed 14 measured shifts between two lines of one element in one sample by 0.30 eV on average, or 11% of their mean size (HSE06 by 0.31 eV and PBEsol by 0.29 eV), and by 1.1 at most, and had the right sign in 14 of the 14 of 0.2 eV or more. It missed 4 distances between lines of unlike elements by 0.34 eV on average, or 0.16% (HSE06 by 0.26 eV and PBEsol by 0.53 eV), and by 0.5 at most. That met our own marks. It had no case like this one, with such a species on this sort of substrate, so these values' errors may be larger. A transition metal's own line in a compound is less sure: r²SCAN missed 6 measured shifts of Ti, Cr, Fe and Co between gases by 0.45 eV on average, or 18% (HSE06 by 0.30 eV). The scale of Mo and Zr is set in a metallic crystal, and carries over to other materials less well. On such scales r²SCAN's binding energies of gases were off from measurements by -0.1 to +0.1 eV for Sn, -1.2 to -0.3 eV for Ti, -1.1 to -0.3 eV for Cr, +0.3 to +0.4 eV for Fe and +0.2 to +0.9 eV for Co (at most 0.3%), and no other element was tested. A distance between such a line and another element's has that error too, and shifts between like compounds should be surer. On the molecules by which we chose the PAW files, r²SCAN's shifts differed on average from those of all-electron PySCF, whose whole core relaxes, by 0.17 eV for Mo (3%; 4 molecules; 0.04 eV in the final-state part alone), 0.03 eV for O (2%; 8 molecules; 0.05 eV in the final-state part alone), 0.09 eV for Cl (3%; 7 molecules; 0.03 eV in the final-state part alone) and 0.05 eV for Zr (2%; 4 molecules; 0.05 eV in the final-state part alone). In tests on a few insulators and semiconductors, a line moved by 0.03 eV on average and 0.16 at most with the holes twice as far apart, at the same coverage (21 holes, in PBEsol); by 0.03 eV on average and 0.10 at most with a thicker slab (9 holes, in PBEsol); by 0.01 eV on average and 0.08 at most with a finer k-mesh (15 holes, in PBEsol); by 0.03 eV on average and 0.13 at most with a cutoff of 600 eV and exact projectors (9 holes, in r²SCAN). Between our thin slabs of one compound, the distance of the substrate's own lines from each other varies by up to about 0.4 eV (0.7 in SrTiO₃). No shift of a surface species from a free molecule was checked against measurements, and such a one also has the error of the face's vacuum level. The lines are for this coverage, and include the field of the species in the other cells. In three PBEsol tests outside metals, a quarter of the coverage moved a line by 0.14 to 0.37 eV, or 14 to 27% of the species' change to the vacuum level. A line also depends on its structure: bonds 0.02 Å shorter moved one molecule's Hf 4f by 0.22 eV.", "substrate": {"about": "Its own lines are of a hole on one atom near the clean slab's middle, which is only 5 Å under its outermost atoms, moved by their initial-state shifts to the mean of that element's atoms there.", "binding_energy_eV": {"Zr 3d5/2": {"r²SCAN": 186.62, "HSE06": 186.68, "PBEsol": 186.25}, "O 1s": {"r²SCAN": 535.02, "HSE06": 535.05, "PBEsol": 535.13}}, "standard_deviation_of_those_atoms'_levels_in_r²SCAN_eV": {"Zr": 0.03, "O": 0.14}, "electronic_permittivity_in_the_slab's_middle_in_r²SCAN": 4.6, "change_of_the_vacuum_level_from_the_clean_face's_in_r²SCAN_eV": 0.68}, "lines": [{"line": "Mo 3d5/2", "atom": "Mo1", "which_is": "Mo in ClMoO2, bonded to 2 O and Cl, and to 3 O of the surface", "atoms_like_it_with_itself": 1, "bond_lengths_ang": {"O": [1.69, 1.75], "Cl": [2.39], "surface O": [1.97, 2.13, 2.22]}, "height_over_the_clean_face's_outermost_heavy_atom_ang": 0.9, "doubt": "Its energy was slow to settle, probably as electrons drifted into a level that the hole pulls down. So every functional's value may include some or all of that transfer, and a measured line may be split, or lie higher. The functionals differ by over 1 eV, which is far more than usual.", "binding_energy_eV": {"r²SCAN": 237.45, "HSE06": 238.27, "PBEsol": 236.9}, "shifts": [{"from": "free MoO2Cl2's Mo bonded to 2 O and 2 Cl", "eV": {"r²SCAN": -2.17, "HSE06": -2.0, "PBEsol": -2.24}, "initial-state_part_in_r²SCAN_eV": -0.43, "final-state_part_in_r²SCAN_eV": -1.74}], "in_r²SCAN": {"bader_charge_without_and_with_the_hole_e": [2.68, 2.37], "species'_gain_of_bader_electrons_with_the_hole": 0.58, "correction_for_the_hole's_images_already_included_eV": 3.2}}, {"line": "O 1s", "atom": "O2", "which_is": "O in ClMoO2, bonded to Mo, and to Zr of the surface", "atoms_like_it_with_itself": 1, "bond_lengths_ang": {"Mo": [1.75], "surface Zr": [2.32]}, "height_over_the_clean_face's_outermost_heavy_atom_ang": 0.9, "binding_energy_eV": {"r²SCAN": 535.86, "HSE06": 535.94, "PBEsol": 535.91}, "shifts": [{"from": "the substrate's own line", "eV": {"r²SCAN": 0.84, "HSE06": 0.89, "PBEsol": 0.78}, "initial-state_part_in_r²SCAN_eV": 0.98, "final-state_part_in_r²SCAN_eV": -0.14}, {"from": "free MoO2Cl2's O bonded to Mo", "eV": {"r²SCAN": -2.53, "HSE06": -2.5, "PBEsol": -2.55}, "initial-state_part_in_r²SCAN_eV": -1.01, "final-state_part_in_r²SCAN_eV": -1.52}], "in_r²SCAN": {"bader_charge_without_and_with_the_hole_e": [-0.94, -0.63], "species'_gain_of_bader_electrons_with_the_hole": 0.37, "correction_for_the_hole's_images_already_included_eV": 3.2}}, {"line": "Cl 2p3/2", "atom": "Cl3", "which_is": "Cl in ClMoO2, bonded to Mo", "atoms_like_it_with_itself": 1, "bond_lengths_ang": {"Mo": [2.39]}, "hydrogen_bonds": ["accepted from O, 2.45 Å from the H"], "height_over_the_clean_face's_outermost_heavy_atom_ang": 1.7, "binding_energy_eV": {"r²SCAN": 203.51, "HSE06": 203.57, "PBEsol": 203.53}, "shifts": [{"from": "free MoO2Cl2's Cl bonded to Mo", "eV": {"r²SCAN": -3.03, "HSE06": -3.02, "PBEsol": -3.04}, "initial-state_part_in_r²SCAN_eV": -1.7, "final-state_part_in_r²SCAN_eV": -1.33}], "in_r²SCAN": {"bader_charge_without_and_with_the_hole_e": [-0.58, 0.07], "species'_gain_of_bader_electrons_with_the_hole": 0.26, "correction_for_the_hole's_images_already_included_eV": 3.32}}, {"line": "O 1s", "atom": "O4", "which_is": "O in ClMoO2, bonded to Mo", "atoms_like_it_with_itself": 1, "bond_lengths_ang": {"Mo": [1.69]}, "height_over_the_clean_face's_outermost_heavy_atom_ang": 2.4, "binding_energy_eV": {"r²SCAN": 535.58, "HSE06": 535.72, "PBEsol": 535.61}, "shifts": [{"from": "the substrate's own line", "eV": {"r²SCAN": 0.56, "HSE06": 0.68, "PBEsol": 0.48}, "initial-state_part_in_r²SCAN_eV": 0.79, "final-state_part_in_r²SCAN_eV": -0.23}, {"from": "free MoO2Cl2's O bonded to Mo", "eV": {"r²SCAN": -2.81, "HSE06": -2.72, "PBEsol": -2.86}, "initial-state_part_in_r²SCAN_eV": -1.2, "final-state_part_in_r²SCAN_eV": -1.61}], "in_r²SCAN": {"bader_charge_without_and_with_the_hole_e": [-0.78, -0.51], "species'_gain_of_bader_electrons_with_the_hole": 0.42, "correction_for_the_hole's_images_already_included_eV": 3.24}}, {"line": "O 1s", "atom": "O5", "which_is": "surface O bonded to H and 2 Zr, and to Mo of the species", "atoms_like_it_with_itself": 1, "bond_lengths_ang": {"H": [0.96], "Zr": [2.21, 2.39], "species Mo": [2.22]}, "height_over_the_clean_face's_outermost_heavy_atom_ang": 0.1, "binding_energy_eV": {"r²SCAN": 537.08, "HSE06": 537.16, "PBEsol": 537.06}, "shifts": [{"from": "the substrate's own line", "eV": {"r²SCAN": 2.06, "HSE06": 2.11, "PBEsol": 1.93}, "initial-state_part_in_r²SCAN_eV": 1.02, "final-state_part_in_r²SCAN_eV": 1.04}], "in_r²SCAN": {"bader_charge_without_and_with_the_hole_e": [-1.36, -0.87], "correction_for_the_hole's_images_already_included_eV": 3.09}}, {"line": "Zr 3d5/2", "atom": "Zr6", "which_is": "surface Zr bonded to 6 O, and to O of the species", "atoms_like_it_with_itself": 1, "bond_lengths_ang": {"O": [2.01, 2.1, 2.15, 2.15, 2.16, 2.29], "species O": [2.32]}, "height_over_the_clean_face's_outermost_heavy_atom_ang": -1.1, "binding_energy_eV": {"r²SCAN": 186.5, "HSE06": 186.56, "PBEsol": 186.14}, "shifts": [{"from": "the substrate's own line", "eV": {"r²SCAN": -0.11, "HSE06": -0.12, "PBEsol": -0.11}, "initial-state_part_in_r²SCAN_eV": -0.27, "final-state_part_in_r²SCAN_eV": 0.16}], "in_r²SCAN": {"bader_charge_without_and_with_the_hole_e": [2.66, 2.72], "correction_for_the_hole's_images_already_included_eV": 2.96}}, {"line": "O 1s", "atom": "O7", "which_is": "surface O bonded to 2 Zr, and to Mo of the species", "atoms_like_it_with_itself": 1, "bond_lengths_ang": {"Zr": [2.05, 2.16], "species Mo": [2.13]}, "height_over_the_clean_face's_outermost_heavy_atom_ang": -0.9, "binding_energy_eV": {"r²SCAN": 534.54, "HSE06": 534.58, "PBEsol": 534.67}, "shifts": [{"from": "the substrate's own line", "eV": {"r²SCAN": -0.49, "HSE06": -0.46, "PBEsol": -0.47}, "initial-state_part_in_r²SCAN_eV": -0.51, "final-state_part_in_r²SCAN_eV": 0.02}], "in_r²SCAN": {"bader_charge_without_and_with_the_hole_e": [-1.29, -0.81], "correction_for_the_hole's_images_already_included_eV": 3.02}}, {"line": "O 1s", "atom": "O8", "which_is": "surface O bonded to 2 Zr, and to Mo of the species", "atoms_like_it_with_itself": 1, "bond_lengths_ang": {"Zr": [2.09, 2.2], "species Mo": [1.97]}, "height_over_the_clean_face's_outermost_heavy_atom_ang": -0.2, "binding_energy_eV": {"r²SCAN": 535.68, "HSE06": 535.74, "PBEsol": 535.76}, "shifts": [{"from": "the substrate's own line", "eV": {"r²SCAN": 0.65, "HSE06": 0.69, "PBEsol": 0.63}, "initial-state_part_in_r²SCAN_eV": 0.58, "final-state_part_in_r²SCAN_eV": 0.07}], "in_r²SCAN": {"bader_charge_without_and_with_the_hole_e": [-1.22, -0.78], "correction_for_the_hole's_images_already_included_eV": 3.06}}], "agreement_of_the_functionals": {"shifts_whose_sign_they_agree_on": 10, "shifts_whose_sign_they_disagree_on": 0, "their_mean_span": "0.10 eV, or 7% of the shifts' mean size"}, "clean_face's_top_atoms'_binding_energies_in_r²SCAN_eV": ["O bonded to H and 2 Zr, 0.0 Å deep: 536.23", "Zr bonded to 6 O, 1.2 Å deep: 186.58", "Zr bonded to 7 O, 1.5 Å deep: 186.75", "O bonded to 2 Zr, 0.3 Å deep: 534.55", "O bonded to 3 Zr, 1.8 Å deep: 534.93", "O bonded to 4 Zr, 2.6 Å deep: 535.42", "O bonded to H and 2 Zr, 0.7 Å deep: 536.41"], "structure": {"about": "In Å, with z along the outward normal. The atoms with lines are numbered, and the rest of the species and the slab's nearest atoms follow.", "cell_ang": [[10.255, 0.0, 0.0], [0.0, 10.464, 0.0], [0.0, 0.0, 24.0]], "atoms": ["Mo1 0.00 0.00 0.00", "O2 -1.51 0.87 -0.08", "Cl3 -0.74 -2.12 0.81", "O4 0.75 0.39 1.46", "O5 1.67 -1.24 -0.79", "Zr6 -2.51 0.23 -2.07", "O7 -0.65 -0.84 -1.84", "O8 1.07 1.19 -1.15", "H 2.09 -1.90 -0.23", "O -4.08 1.23 -1.29", "Zr 0.43 -2.48 -2.42", "Zr 2.61 0.20 -2.18", "O -1.30 1.81 -2.73", "O -3.11 -1.25 -3.50", "O -3.39 -1.38 -0.96", "Zr 0.43 2.82 -2.48", "O -3.58 1.30 -3.79", "H -2.90 -1.92 -0.32", "O 1.51 1.29 -3.75", "O 1.78 3.77 -1.08", "O 2.01 -1.26 -3.46", "H 1.80 3.57 -0.14", "O 1.31 -3.89 -1.23", "H -2.87 3.19 -0.42", "O -0.29 -1.77 -4.41", "H 5.02 -0.14 -1.26", "O 4.38 -0.80 -1.63", "O -1.27 -3.55 -2.75", "O 3.78 1.76 -2.69", "Zr -4.66 2.76 -2.40", "Zr -4.60 -2.46 -2.41", "Zr -2.04 2.41 -4.72"]}, "run_times": ["the ground state of a slab in VASP, in PBEsol and then r²SCAN and then HSE06, with its answer to a field (123 atoms): 1,508 s on 16 vCPUs (AMD EPYC).", "a core hole of a slab in VASP, in PBEsol and then r²SCAN and then HSE06, 8 runs (123 atoms): 958 to 2,020 s each on 16 vCPUs (AMD EPYC)."]}